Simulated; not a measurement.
{"formula": "V2O3", "space_group": "P-1", "property": "magnetic ground state among collinear orders", "method": {"name": "r²SCAN+U (U = 1 eV on V)", "program": "dft", "known_error": "On oxides and halides with a U in our tests, it told rightly whether a magnet has a net moment or is an antiferromagnet in 158 of 184, missed measured ordered moments by 0.3 μB on average, and gave an order to 10 of 11 that really have none. Its competing phases and elements may have used one too. Put on one zero, their energies agreed within 0.13 meV per atom in nine of ten, but about one magnetic run in fifty ended in another state."}, "notes": ["The moments are spins alone, and a site's is that within a sphere whose radius is about 0.4 of its atom's shortest bond.", "A label such as V1 counts that element's sites, in the structure's order.", "In our tests on oxides, the gap in r²SCAN with a U missed measured ones by 0.5 eV on average, and was about as often too wide as too narrow.", "With a U, an order of the d orbitals can distort a crystal far more than it really does."], "caution": "Some of these results are doubtful; see the notes after them.", "structure": {"cell": {"a": 2.959, "b": 5.776, "c": 6.533, "alpha": 105.51, "beta": 91.7, "gamma": 103.98}, "sites": [["V", "2i", 0.1267, 0.28, 0.3242], ["V", "2i", 0.3516, 0.6992, 0.1725], ["O", "2i", 0.1562, 0.3152, 0.0345], ["O", "2i", 0.221, 0.4163, 0.641], ["O", "2i", 0.4702, 0.951, 0.7099]], "relaxed_in": "r²SCAN+U (U = 1 eV on V)", "starting_structure": "a calculated one from the Open Quantum Materials Database"}, "values": {"magnetic_order": "antiferromagnetic", "kind_of_order_is_decided_in_this_method": true, "net_moment_μB_per_formula_unit": 0.0, "site_moments_μB": {"V1": [1.41, -1.41], "V2": [1.44, -1.44]}, "list_of_orders": [{"order": "spins opposed in all of the V1–V2 pairs at 2.81 Å, none of the V1–V1 pairs at 3.03 Å, all at 3.26 Å, all of the V1–V2 pairs at 4.13 Å, none of the V1–V1 pairs at 4.30 Å and none at 4.40 Å", "energy_meV_per_magnetic_atom": -1.4}, {"order": "parallel spins", "energy_meV_per_magnetic_atom": 0}, {"order": "spins opposed in none of the V1–V2 pairs at 2.81 Å, all of the V1–V1 pairs at 3.03 Å, half at 3.26 Å, all of the V1–V2 pairs at 4.13 Å, all of the V1–V1 pairs at 4.30 Å and all at 4.40 Å", "energy_meV_per_magnetic_atom": 6.6}, {"order": "the ground state's order (spins opposed in none of the V1–V2 pairs at 2.81 Å, all of the V1–V1 pairs at 3.03 Å, half at 3.26 Å, all of the V1–V2 pairs at 4.13 Å, all of the V1–V1 pairs at 4.30 Å and none at 4.40 Å)", "energy_meV_per_magnetic_atom": 7.0}]}, "ground_state": {"method": "r²SCAN+U", "program": "dft", "energy_above_hull_meV_per_atom": 29}, "notes_on_the_results": {"notes": ["By their coarse meshes of k-points, the list's energies can be several meV off.", "The crystal's relaxation began in space group C2/m with 10 atoms in the primitive cell, and didn't keep that symmetry.", "The crystal lies 29 meV per atom above another structure of this formula, a measured one (COD 1532125) in space group C2/c.", "Spins are parallel out to 2.80 Å, and opposed in all of the V1–V1 pairs at 2.96 Å and in all of the V2–V2 pairs at 2.96 Å. The spins form (1 0 −1) layers 1.0 to 1.7 Å apart, two up and two down.", "This is the lowest state found from 25 collinear starts. The list's distances and energies, per V, are from rougher runs with fewer k-points, on the structure relaxed from parallel spins. With the two compared states relaxed and with the full k-points, this state lies 12.1 meV per V below parallel spins. The order that is lowest in the list has no final run to set against this one, so the pattern of the opposed spins is in doubt. The list leaves out further states, from +6.6 up.", "This order ends lower than in the list, after a relaxation that strains the crystal by up to 2.9% and shifts atoms by up to 0.06 Å.", "The electrons with a U may settle in several states, and this is the lowest that a search found in this cell. The orbitals with a U have less symmetry than the starting structure, and the atoms were free to follow."]}}